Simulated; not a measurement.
{"formula": "ZrTaN3", "space_group": "Pnma", "property": "electric field gradients and quadrupole couplings", "method": {"name": "r²SCAN", "program": "dft", "known_error": "In our tests on 74 crystals, 83 quadrupole couplings of various elements lay typically 10% from the measured ones, and within 25% four times in five, though small ones can be far off."}, "notes": ["The gradients are for atoms at rest. Vzz is the tensor's principal value of largest size. A coupling is the size of eQVzz/h, for the isotope's tabulated quadrupole moment Q (Stone, IAEA, INDC(NDS)-0833, 2021). A site's number counts its element's sites in the structure's order.", "Spin–orbit coupling is left out, which can move the gradients at and beside Ta. In our tests it moved some heavy elements' by next to nothing, and Bi's in Bi₂Se₃ by over half."], "caution": "Some of these results are doubtful; see the notes after them.", "structure": {"cell": {"a": 5.736, "b": 3.095, "c": 12.09}, "sites": [["Zr", "4c", 0.158, 0.25, 0.2024], ["Ta", "4c", 0.2552, 0.25, 0.9499], ["N", "4c", 0.0323, 0.25, 0.3996], ["N", "4c", 0.1432, 0.25, 0.785], ["N", "4c", 0.3717, 0.25, 0.562]], "relaxed_in": "r²SCAN", "starting_structure": "a calculated one from the Alexandria database"}, "values": {"sites": {"Zr": {"Vzz_1e21_V_per_m2": -10.3, "asymmetry": 0.43, "isotope": "91Zr", "quadrupole_coupling_size_MHz": 44.0, "highest_NQR_line_MHz": 12.8}, "Ta": {"Vzz_1e21_V_per_m2": 21.8, "asymmetry": 0.91, "isotope": "181Ta", "quadrupole_coupling_size_MHz": 1669, "highest_NQR_line_MHz": 326}, "N1": {"Vzz_1e21_V_per_m2": -2.57, "asymmetry": 0.22, "Vzz_axis": "along b", "isotope": "14N", "quadrupole_coupling_size_MHz": 1.27, "highest_NQR_line_MHz": 1.02}, "N2": {"Vzz_1e21_V_per_m2": 2.03, "asymmetry": 0.56, "Vzz_axis": "along b", "isotope": "14N", "quadrupole_coupling_size_MHz": 1.01, "highest_NQR_line_MHz": 0.896}, "N3": {"Vzz_1e21_V_per_m2": 1.89, "asymmetry": 0.38, "Vzz_axis": "along b", "isotope": "14N", "quadrupole_coupling_size_MHz": 0.933, "highest_NQR_line_MHz": 0.789}}}, "ground_state": {"method": "r²SCAN", "program": "dft", "energy_above_hull_meV_per_atom": 54, "magnetic_order": "none"}, "notes_on_the_results": {"notes": ["By Löwdin's projections, N1's p orbital along the axis of Vzz holds 1.46 electrons, and the two across it 1.39 each on average; N2's p orbital along the axis of Vzz holds 1.37 electrons, and the two across it 1.43 each on average; N3's p orbital along the axis of Vzz holds 1.38 electrons, and the two across it 1.43 each on average. These counts move charge from anions to cations, so they compare only between sites with like neighbours, and to about 0.03 electron. In our tests an imbalance of under 0.2 electron followed the gradient poorly.", "Where the asymmetry is near 1, Vzz's sign and axis say little.", "The remaining notes are on the crystal's structure and ground state.", "In r²SCAN, a gap as narrow as this crystal's is often half the real one, or less."]}, "run_times": {"this_property": ["r²SCAN single point with electric field gradients (20 atoms, 180 k-points): 21 s on 4 vCPUs (AMD EPYC).", "r²SCAN single point (20 atoms, 180 k-points): 30 s on 4 vCPUs (AMD EPYC).", "Together these used 3.4 vCPU-minutes."]}}